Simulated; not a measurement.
{"formula": "KCu2VCl8", "space_group": "P-1", "property": "refractive index and optical absorption", "method": {"name": "r²SCAN+rVV10 by independent particles, moved to HSE06's gap, without excitons, local fields, phonons or spin–orbit coupling", "program": "dft", "known_error": "We have no test on magnets, and in our tests on 54 other crystals with direct gaps over 1.2 eV, it missed the refractive index measured below the gap by 3% on average."}, "notes": ["HSE06 can hold up moments and open a false gap in a compound that is really a metal, as many with one d electron or a mixed valence are.", "The onsets share the error of HSE06's gap. In our tests on 44 magnetic insulators of 3d metals, HSE06 missed the measured gap, mostly an edge of absorption, by 0.7 eV on average, and was usually too wide.", "The remaining notes are on the crystal's structure and ground state.", "r²SCAN binds monovalent Cu in halides too weakly against divalent Cu and the metal, by 0.3 to 0.5 eV for each Cu atom in our tests against measurement. So it makes the real CuCl, CuBr and CuI unstable, and halides with less Cu too stable.", "Without a U, the gap in r²SCAN+rVV10 of a compound with moments on an open d shell can be several times too narrow.", "r²SCAN+rVV10 can choose the wrong magnetic order, or give one to a crystal that really has none."], "caution": "Some of these results are doubtful; see the notes after them.", "values": {"refractive_index_at_long_wavelengths": 2.5, "electronic_permittivity": 6.26, "refractive_index_at_589_nm": 1.86, "refractive_index_at_589_nm_by_polarisation": {"at 20° from c": 1.56, "at 32° from a": 1.88, "at 37° from b": 2.1}, "birefringence_at_long_wavelengths": 0.677, "birefringence_at_589_nm": 0.544, "abbe_number": null, "onset_of_direct_absorption_at_1_per_μm_eV": 0.88, "onset_above_band_gap_eV": 0.12, "onset_of_direct_absorption_at_10_per_μm_eV": 0.97, "direct_absorption_at_589_nm_per_μm": 6.2, "efficiency_of_an_ideal_solar_cell_0.5_μm_thick_by_direct_absorption_percent": 22.7}, "structure": {"cell": {"a": 5.932, "b": 6.391, "c": 8.089, "alpha": 72.06, "beta": 80.49, "gamma": 84.23}, "sites": [["K", "1a", 0, 0, 0], ["Cu", "2i", 0.4754, 0.5257, 0.8099], ["V", "1g", 0, 0.5, 0.5], ["Cl", "2i", 0.0834, 0.5129, 0.7743], ["Cl", "2i", 0.1605, 0.8234, 0.3688], ["Cl", "2i", 0.3521, 0.3053, 0.4586], ["Cl", "2i", 0.5069, 0.7718, 0.9581]], "relaxed_in": "r²SCAN+rVV10", "starting_structure": "a calculated one from the Alexandria database"}, "ground_state": {"method": "r²SCAN+rVV10", "program": "dft", "energy_above_hull_meV_per_atom": 59, "magnetic_order": "antiferromagnetic"}, "notes_on_the_results": {"notes": ["Every transition is moved up by 0.66 eV, which makes the least direct gap 0.86 eV, as in HSE06. The band gap in HSE06 is 0.76 eV, and without phonons nothing is absorbed between the two.", "The transition across r²SCAN+rVV10's least direct gap is forbidden or nearly so: its Kane energy 2|p|²/m is under 0.01 eV. No transition at that point up to 3.0 eV higher has a mean Kane energy of 1 eV.", "Some polarisation reaches 1 per μm at 0.87 eV, and at 1.08 eV all of them do, a spread of 0.21 eV. The first polarisation lies at 46° from c and the last nearly perpendicular to the ac plane, 87° apart.", "Up to 8 eV, the mean ε₂, smoothed by 0.1 eV, has 6 peaks, of which the lowest in energy and the most prominent are 7.5 at 1.1 eV, 3.2 at 1.6 eV, 2.5 at 3.2 eV and 2.0 at 5.0 eV.", "Light of 589 nm lies above the direct gap, so the index there is the real part of a complex one, which we haven't tested and which can change fast with the wavelength. The mean index rises by 0.5814 from 656 to 486 nm, for an Abbe number of 1.5, which doesn't count, since the crystal absorbs at or near those wavelengths.", "Sunlight (AM1.5G) offers 57.2 mA/cm² above the band gap of 0.76 eV, of which a film 500 nm thick on a mirror, with no reflection at its front, absorbs 52.0 by direct transitions. With only the radiative loss of a perfect absorber with that gap, a film's efficiency would be 22.7%. That is as uncertain as the absorption near the edge.", "The shift exceeds the gap that it corrects, so the strength of the absorption near the edge is uncertain. Where that absorption is strong, the index is uncertain too, even at long wavelengths. In a magnet one shift for all transitions is crude, and those within an ion's own shell, which colour many such crystals, are missing."]}, "run_times": {"this_property": ["HSE06 single point with band energies, 3 runs (24 atoms, 18 k-points, bands at 7 k-points, spin-polarised): 85 s to 3.1 min each on 32 vCPUs (Intel Xeon), summing to 6.6 min.", "PBEsol+U single point, 6 runs (24 atoms, 6 k-points, spin-polarised): 17 to 42 s each on 4 vCPUs (Intel Xeon), summing to 3.4 min.", "PBEsol+U search for the lowest filling of the orbitals (24 atoms, 6 k-points, spin-polarised, light settings): 8.0 min on 4 vCPUs (Intel Xeon).", "r²SCAN+rVV10 single point with independent-particle optics (24 atoms, 84 k-points, 232 bands, k·p interpolation between the k-points, spin-polarised): 2.5 min on 16 vCPUs (AMD EPYC).", "r²SCAN+rVV10 single point with independent-particle optics (24 atoms, 84 k-points, 1 k-point for the optics, 40 empty bands, spin-polarised): 8.4 min on 16 vCPUs (Intel Xeon).", "Together these used 7.2 vCPU-hours."]}}